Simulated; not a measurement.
{"formula": "Cu2CdSiS4", "space_group": "Pmn2_1", "property": "cell", "units": {"volume": "Å³ per atom", "a": "Å", "b": "Å", "c": "Å"}, "notes": ["A calculated cell leaves out zero-point and thermal expansion, unless its method names them.", "The starting structure is a calculated one from the Materials Project, with 16 atoms in the primitive cell.", "A method without structure_from relaxed the crystal itself. Its time sums all of its runs on this crystal, with any search of magnetic orders. A method with structure_from starts from that ground state, whose runs its time leaves out, and so does one with relaxed_again_from, which then relaxes the crystal by its own method. Runs on elements and free atoms, which many crystals share, are mostly left out too. Machines differ, so like runs' times can differ severalfold. K-points are counted before symmetry."], "calculated": {"the local density approximation": [{"method": "LDA", "program": "our DFT code", "values": {"volume": 18.09, "a": 7.463, "b": 6.326, "c": 6.131}, "vCPU_hours": 0.11, "longest_run": "Our DFT code, LDA single point with band energies (16 atoms, 36 k-points, bands at 72 k-points): 27 s on 4 vCPUs (AMD EPYC)"}], "GGAs": [{"method": "AM05", "program": "VASP 6.6.1", "values": {"volume": 18.78, "a": 7.56, "b": 6.412, "c": 6.199}}, {"method": "BLYP", "program": "our DFT code", "values": {"volume": 20.84, "a": 7.816, "b": 6.657, "c": 6.41}, "vCPU_hours": 0.29, "longest_run": "Our DFT code, BLYP single point with band energies (16 atoms, 72 k-points, bands at 92 k-points): 32 s on 16 vCPUs (Intel Xeon)"}, {"method": "PBE", "program": "VASP 6.6.1", "values": {"volume": 19.62, "a": 7.668, "b": 6.509, "c": 6.29}}, {"method": "PBE", "program": "our DFT code", "values": {"volume": 19.59, "a": 7.667, "b": 6.503, "c": 6.287}, "vCPU_hours": 0.2, "longest_run": "Our DFT code, PBE single point (16 atoms, 120 k-points): 30 s on 4 vCPUs (AMD EPYC)"}, {"method": "PBEsol", "program": "our DFT code", "values": {"volume": 18.65, "a": 7.543, "b": 6.391, "c": 6.19}, "vCPU_hours": 0.1, "longest_run": "Our DFT code, PBEsol single point with band energies (16 atoms, 36 k-points, bands at 72 k-points): 26 s on 4 vCPUs (AMD EPYC)"}, {"method": "PBEsol", "program": "VASP 6.6.1", "values": {"volume": 18.67, "a": 7.546, "b": 6.392, "c": 6.193}}, {"method": "revPBE", "program": "our DFT code", "values": {"volume": 20.13, "a": 7.735, "b": 6.57, "c": 6.339}, "vCPU_hours": 0.23, "longest_run": "Our DFT code, revPBE relaxation (16 atoms, 36 k-points, 7 steps): 32 s on 4 vCPUs (AMD EPYC)"}, {"method": "RPBE", "program": "our DFT code", "values": {"volume": 20.35, "a": 7.761, "b": 6.595, "c": 6.36}, "vCPU_hours": 0.2, "longest_run": "Our DFT code, RPBE relaxation (16 atoms, 36 k-points, 7 steps): 21 s on 4 vCPUs (AMD EPYC)"}], "GGAs with dispersion forces": [{"method": "BEEF-vdW", "program": "VASP 6.6.1", "values": {"volume": 20.02, "a": 7.713, "b": 6.553, "c": 6.338}}, {"method": "optB86b-vdW", "program": "VASP 6.6.1", "values": {"volume": 19.19, "a": 7.618, "b": 6.444, "c": 6.255}}, {"method": "optB88-vdW", "program": "VASP 6.6.1", "values": {"volume": 19.57, "a": 7.665, "b": 6.491, "c": 6.292}}, {"method": "PBE+D3", "program": "our DFT code", "values": {"volume": 18.81, "a": 7.566, "b": 6.398, "c": 6.218}, "vCPU_hours": 0.11, "longest_run": "Our DFT code, PBE+D3 single point with band energies (16 atoms, 36 k-points, bands at 72 k-points): 27 s on 4 vCPUs (AMD EPYC)"}, {"method": "rev-vdW-DF2", "program": "VASP 6.6.1", "values": {"volume": 19.26, "a": 7.626, "b": 6.454, "c": 6.262}}, {"method": "revPBE+D3", "program": "our DFT code", "values": {"volume": 18.49, "a": 7.525, "b": 6.343, "c": 6.199}, "vCPU_hours": 0.11, "longest_run": "Our DFT code, revPBE+D3 single point with band energies (16 atoms, 36 k-points, bands at 72 k-points): 36 s on 4 vCPUs (AMD EPYC)"}, {"method": "rVV10", "program": "VASP 6.6.1", "values": {"volume": 19.84, "a": 7.701, "b": 6.521, "c": 6.321}}, {"method": "vdW-DF-cx", "program": "VASP 6.6.1", "values": {"volume": 18.9, "a": 7.581, "b": 6.408, "c": 6.226}}, {"method": "vdW-DF2", "program": "VASP 6.6.1", "values": {"volume": 21.34, "a": 7.872, "b": 6.7, "c": 6.473}}, {"method": "vdW-DF3-opt2", "program": "VASP 6.6.1", "values": {"volume": 19.16, "a": 7.612, "b": 6.442, "c": 6.251}}], "meta-GGAs": [{"method": "LAK", "program": "VASP 6.6.1", "values": {"volume": 20.04, "a": 7.726, "b": 6.555, "c": 6.333}}, {"method": "MS2", "program": "VASP 6.6.1", "values": {"volume": 19.05, "a": 7.609, "b": 6.423, "c": 6.236}}, {"method": "OFR2", "program": "VASP 6.6.1", "values": {"volume": 18.84, "a": 7.577, "b": 6.405, "c": 6.213}}, {"method": "revTPSS", "program": "VASP 6.6.1", "values": {"volume": 19.13, "a": 7.627, "b": 6.426, "c": 6.245}}, {"method": "r²SCAN", "program": "our DFT code", "values": {"volume": 19.11, "a": 7.611, "b": 6.44, "c": 6.239}, "vCPU_hours": 0.23, "longest_run": "Our DFT code, r²SCAN single point (16 atoms, 120 k-points): 49 s on 4 vCPUs (Intel Xeon)"}, {"method": "r²SCAN", "program": "VASP 6.6.1", "values": {"volume": 19.09, "a": 7.61, "b": 6.437, "c": 6.235}}, {"method": "r²SCAN", "program": "ABINIT 10.8.3", "values": {"volume": 19.14, "a": 7.617, "b": 6.441, "c": 6.241}}, {"method": "r²SCAN+D3", "program": "our DFT code", "values": {"volume": 18.79, "a": 7.569, "b": 6.397, "c": 6.208}, "vCPU_hours": 0.17, "longest_run": "Our DFT code, r²SCAN+D3 relaxation (16 atoms, 36 k-points, 6 steps): 31 s on 4 vCPUs (AMD EPYC)"}, {"method": "r²SCAN+D4", "program": "our DFT code", "values": {"volume": 18.88, "a": 7.579, "b": 6.411, "c": 6.216}, "vCPU_hours": 0.13, "longest_run": "Our DFT code, r²SCAN+D4 single point (16 atoms, 150 k-points): 26 s on 4 vCPUs (AMD EPYC)"}, {"method": "r²SCAN+rVV10", "program": "our DFT code", "values": {"volume": 18.88, "a": 7.581, "b": 6.406, "c": 6.219}, "vCPU_hours": 0.23, "longest_run": "Our DFT code, r²SCAN+rVV10 single point (16 atoms, 36 k-points, spin-polarised): 38 s on 4 vCPUs (AMD EPYC)"}, {"method": "r²SCAN-L", "program": "VASP 6.6.1", "values": {"volume": 19.25, "a": 7.641, "b": 6.449, "c": 6.251}}, {"method": "SCAN", "program": "VASP 6.6.1", "values": {"volume": 18.98, "a": 7.591, "b": 6.427, "c": 6.224}}], "hybrid functionals": [{"method": "B3LYP", "program": "our DFT code", "values": {"volume": 20.44, "a": 7.753, "b": 6.629, "c": 6.365}, "vCPU_hours": 0.8, "longest_run": "Our DFT code, B3LYP relaxation (16 atoms, 3×3×3 k-mesh, 6 steps): 77 s on 16 vCPUs (AMD EPYC)"}, {"method": "HSE06", "program": "our DFT code", "values": {"volume": 19.49, "a": 7.642, "b": 6.509, "c": 6.269}, "vCPU_hours": 0.59, "longest_run": "Our DFT code, HSE06 relaxation (16 atoms, 3×3×3 k-mesh, 5 steps): 52 s on 16 vCPUs (AMD EPYC)"}, {"method": "HSE06+D3", "program": "our DFT code", "values": {"volume": 18.65, "a": 7.538, "b": 6.392, "c": 6.192}, "vCPU_hours": 0.87, "longest_run": "Our DFT code, HSE06+D3 relaxation (16 atoms, 3×3×3 k-mesh, 5 steps): 1.7 min on 16 vCPUs (Intel Xeon)"}, {"method": "HSEsol", "program": "our DFT code", "values": {"volume": 18.81, "a": 7.561, "b": 6.418, "c": 6.201}, "vCPU_hours": 1.4, "longest_run": "Our DFT code, HSEsol relaxation (16 atoms, 3×3×3 k-mesh, 4 steps): 2.6 min on 16 vCPUs (AMD EPYC)"}, {"method": "PBE0", "program": "our DFT code", "values": {"volume": 19.45, "a": 7.637, "b": 6.504, "c": 6.265}, "vCPU_hours": 0.81, "longest_run": "Our DFT code, PBE0 relaxation (16 atoms, 3×3×3 k-mesh, 5 steps): 70 s on 16 vCPUs (AMD EPYC)"}, {"method": "r²SCAN0", "program": "our DFT code", "values": {"volume": 19.24, "a": 7.617, "b": 6.472, "c": 6.244}, "vCPU_hours": 0.87, "longest_run": "Our DFT code, r²SCAN0 single point with band energies (16 atoms, 54 k-points, bands at 1 k-point): 66 s on 16 vCPUs (Intel Xeon)"}, {"method": "r²SCANh", "program": "our DFT code", "values": {"volume": 19.14, "a": 7.614, "b": 6.447, "c": 6.238}, "vCPU_hours": 0.78, "longest_run": "Our DFT code, r²SCANh single point with band energies (16 atoms, 54 k-points, bands at 1 k-point): 69 s on 16 vCPUs (Intel Xeon)"}]}}